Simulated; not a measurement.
{"formula": "Bi3O4F", "space_group": "P2/c", "property": "Seebeck coefficient against doping and temperature", "of": {"carriers": "electrons"}, "method": {"name": "Boltzmann equation at a constant relaxation time, on r²SCAN's bands with spin–orbit coupling", "program": "The DFT code and BoltzTraP2 26.3.1", "known_error": "In our only tests with gaps over 1 eV in r²SCAN, on three oxides and TiCoSb, whose gaps reach 2.2 eV, it fell short of all 14 measured coefficients, typically by a third. Our checks add no k-points between the lines that a note describes, so a value can occasionally be off by several times what they show, above all where many bands cross near an edge, as in a supercell."}, "notes": ["Each mass is that of one parabolic band with as many electrons and the same conductivity or Seebeck coefficient.", "The values without an axis are for grains of all orientations side by side. In so low a symmetry the axes are the conductivity's principal ones, which are found anew at each doping and temperature.", "While one sign of carrier conducts, the coefficient depends on how the relaxation time changes with energy, and not on its length. The second set of values has scattering in proportion to the density of states, which in doped crystals missed measurements by more, nearly always falling short, and sometimes had the wrong sign.", "Doping only moves the Fermi level in the static crystal's bands, which is crude at 10²¹ per cm³. Phonon drag and polarons are left out, and whether the crystal can be so doped or so heated isn't calculated.", "The remaining notes are on the crystal's structure and ground state.", "With spin–orbit coupling a gap in r²SCAN is usually too narrow, so it needn't be nearer the real one than the gap without."], "caution": "Some of these results are doubtful; see the notes after them.", "structure": {"cell": {"a": 9.195, "b": 5.624, "c": 5.659, "beta": 98.47}, "sites": [["Bi", "2e", 0, 0.2003, 0.25], ["Bi", "4g", 0.3105, 0.2906, 0.8671], ["O", "4g", 0.1305, 0.082, 0.949], ["O", "4g", 0.2134, 0.4336, 0.534], ["F", "2f", 0.5, 0.3896, 0.25]], "relaxed_in": "r²SCAN", "starting_structure": "a calculated one from the Materials Project"}, "values": {"net_doping_per_cm3": [1e+18, 1e+19, 1e+20, 1e+21], "seebeck_coefficient_microvolt_per_K": {"300 K": [-434, -241, -92, -53], "600 K": [-548, -353, -183, -89], "900 K": [-637, -440, -256, -119]}, "seebeck_coefficient_with_scattering_by_density_of_states_microvolt_per_K": {"300 K": [-381, -190, -39, 41], "600 K": [-468, -272, -92, 26], "900 K": [-535, -338, -149, -3]}, "seebeck_coefficient_by_axis_microvolt_per_K": {"best conducting": {"300 K": [-429, -236, -86, -50], "600 K": [-542, -347, -178, -96], "900 K": [-634, -438, -255, -125]}, "second": {"300 K": [-438, -246, -98, -58], "600 K": [-556, -361, -189, -86], "900 K": [-642, -445, -259, -116]}, "third": {"300 K": [-435, -243, -93, -51], "600 K": [-549, -353, -181, -84], "900 K": [-635, -438, -253, -114]}}, "conductivity_over_relaxation_time_1e18_per_ohm_m_s": {"300 K": [0.043, 0.42, 3.7, 22], "600 K": [0.036, 0.35, 3.2, 19], "900 K": [0.026, 0.26, 2.4, 16]}, "conductivity_over_relaxation_time_by_axis_1e18_per_ohm_m_s": {"best conducting": {"300 K": [0.053, 0.52, 4.3, 25], "600 K": [0.042, 0.41, 3.6, 21], "900 K": [0.03, 0.3, 2.7, 18]}, "second": {"300 K": [0.042, 0.42, 3.9, 24], "600 K": [0.037, 0.36, 3.4, 21], "900 K": [0.028, 0.28, 2.6, 17]}, "third": {"300 K": [0.034, 0.33, 3.0, 17], "600 K": [0.028, 0.28, 2.5, 14], "900 K": [0.021, 0.21, 1.9, 12]}}, "fermi_level_above_the_conduction_band_bottom_eV": {"300 K": [-0.06, 0.0, 0.11, 0.31], "600 K": [-0.2, -0.07, 0.07, 0.27], "900 K": [-0.37, -0.19, 0.0, 0.23]}, "conductivity_mass_in_electron_masses": {"300 K": [0.66, 0.67, 0.76, 1.3], "600 K": [0.79, 0.8, 0.89, 1.5], "900 K": [1.1, 1.1, 1.2, 1.8]}, "seebeck_mass_in_electron_masses": {"300 K": [0.63, 0.63, 0.7, 1.8], "600 K": [0.77, 0.78, 0.89, 1.6], "900 K": [1.0, 1.0, 1.1, 1.5]}, "highest_power_factor_over_relaxation_time_1e10_W_per_m_K2_s": {"300 K": 6.2, "600 K": 15, "900 K": 23}, "doping_at_that_power_factor_per_cm3": {"300 K": 1e+21, "600 K": 8e+20, "900 K": 7e+20}, "seebeck_coefficient_at_that_power_factor_microvolt_per_K": {"300 K": -53, "600 K": -98, "900 K": -141}, "with_a_coefficient_of_at_least_100_microvolt_per_K": {"highest_power_factor_over_relaxation_time_1e10_W_per_m_K2_s": {"300 K": 3.2, "600 K": 15}, "doping_at_that_power_factor_per_cm3": {"300 K": 5e+19, "600 K": 7e+20}, "seebeck_coefficient_at_that_power_factor_microvolt_per_K": {"300 K": -131, "600 K": -101}}, "gap_of_these_bands_eV": 2.56}, "ground_state": {"method": "r²SCAN", "program": "dft", "energy_above_hull_meV_per_atom": 14, "magnetic_order": "none"}, "notes_on_the_results": {"notes": ["The bands have a gap of 2.56 eV, against a gap of 2.73 eV without spin–orbit coupling.", "Within 0.3 eV of their bottom, the conduction bands have minima at the zone-boundary point k = (0.5, 0, 0) (one valley), at the zone-boundary point k = (0.5, 0, 0) (one valley, 0.16 eV higher) and at a point near k = (0.17, 0.5, 0.32) (2 valleys, 0.29 eV higher). Here k is in the reciprocal axes of the conventional cell. Valleys with a barrier of under 15 meV between them count as one. Where two bands cross, the interpolation can make the crossing look like a valley.", "The sums count the calculated bands' states within 1.2 eV of the band edges, with BoltzTraP2's limit on the Fermi function's argument (fd._FD_XMAX) set to 60. For the second set, our script finds the mean squared velocity at each energy in bins of 0.005 meV, on up to eight randomly shifted k-meshes.", "BoltzTraP2 interpolated the bands from 878 k-points that symmetry leaves distinct, and misses further points near the edges by about 1 meV. The crystal's lattice planes lie up to 9.1 Å apart, so each k-point near a band edge was put on a line of 16 across the zone, at right angles to those planes. As a check, the sums were repeated with lines of half as many, and with a Fourier series that is smoother from one line to the next, each time with other random shifts. That changes the given tables of Seebeck coefficients and conductivities by 1% or less, with a coefficient's size taken as at least 86 μV/K and at most 500.", "The highest power factor is sought among the dopings of 10¹⁷ to 10²¹ per cm³ that give the coefficient the carriers' own sign, and leave the Fermi level within 0.5 eV of the gap. At 300 K it is still rising at one of those limits. At 300 and 600 K its coefficient is under 100 μV/K in size, so the carriers' own conduction of heat would leave a poor thermoelectric.", "The remaining notes are on the crystal's structure and ground state.", "Learned potentials relaxed some other structures of this formula and put them higher, and DFT didn't calculate them, so one may still be lower.", "Without spin–orbit coupling, a wide gap in r²SCAN of an oxide of Bi is typically within about 10% of the measured edge of absorption."]}, "run_times": {"this_property": ["r²SCAN+SOC single point with band energies, 3 runs (16 atoms, 36 k-points): from 18 s (bands at 24 k-points) to 55 s (bands at 126 k-points) on 16 vCPUs (AMD EPYC), summing to 94 s.", "r²SCAN+SOC single point with band energies, 3 runs (16 atoms, 36 k-points, bands at 243 k-points): 3.0 to 3.5 min each on 16 vCPUs (Intel Xeon), summing to 9.8 min.", "BoltzTraP2, band interpolation and Boltzmann transport, 3 runs (16 atoms, 10 bands): from 11 s (443 irreducible k-points) to 15 s (878 irreducible k-points) on 4 vCPUs (AMD EPYC), summing to 38 s.", "BoltzTraP2, band interpolation and search for valleys (16 atoms, 10 bands, 155 irreducible k-points): 2 s on 4 vCPUs (Intel Xeon).", "Together these used 3.1 vCPU-hours."]}}